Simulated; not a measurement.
{"formula": "Zr2CoNi6", "space_group": "C2/m", "property": "magnetocrystalline anisotropy and orbital moments", "method": {"name": "r²SCAN with spin–orbit coupling, in the projected form, by second variation, summed by tetrahedra", "program": "dft", "known_error": "On 20 ferromagnetic metals in our tests, given their measured structures and orders, it had the measured easy direction for 16 and the anisotropy constant within a factor of two for 10, but another order can reverse its sign. r²SCAN has no unique form for spins that can tilt. On 60 random magnets with small cells, in the DFT code but with smearing, older PAW data and coarser k-meshes, the spin–orbit part in its multicollinear form, which we trust less, differed from the projected form's by a median of 21%, and had the other sign for 6. In the projected form, second variation came within 10% of self-consistent runs for 56 of the 58 of those that had both."}, "notes": ["The anisotropy field is 2K/M, the magnetic hardness is √(K/μ₀M²), and the bound on the energy product is for a coercivity as large as that field.", "The anisotropy is for 0 K, and includes the dipolar energy. We haven't tested the orbital moments against measurements.", "An element's sites are numbered as they come in the structure.", "The remaining notes are on the crystal's structure and ground state.", "r²SCAN puts the magnetic metals Cr, Fe and Co too low in energy beside many of their compounds, so one that has been made can seem unstable, most of all where that element is among its competing phases.", "r²SCAN can give a metal moments that are too large, or that the real one lacks, and can choose the wrong order."], "caution": "The crystal's structure or ground state is in some doubt; see the notes after the results.", "structure": {"cell": {"a": 4.673, "b": 8.105, "c": 6.265, "beta": 105.39}, "sites": [["Zr", "4i", 0.3964, 0, 0.7274], ["Co", "2a", 0, 0, 0], ["Ni", "4e", 0.25, 0.25, 0], ["Ni", "8j", 0.1204, 0.1668, 0.3438]], "relaxed_in": "r²SCAN", "starting_structure": "a calculated one, made by putting other elements into a structure from the Materials Project or the Crystallography Open Database and relaxing it with the learned potential PET-OMat"}, "values": {"anisotropy_constant_MJ_per_m3": 0.096, "anisotropy_energy_meV_per_magnetic_atom": 0.068, "easy_axis": "[0.54 0 1]", "hard_axis": "[1 0 −0.11]", "direction_is_clear_of_the_k_point_error": true, "anisotropy_field_T": 1.0, "magnetic_hardness_parameter": 1.48, "bound_on_the_energy_product_kJ_per_m3": 11, "spin_magnetisation_T": 0.23, "orbital_moments_μB": {"spins along [0.54 0 1]": {"Zr": -0.003, "Co": 0.076, "Ni1": 0.025, "Ni2": 0.01}, "spins along b": {"Zr": -0.009, "Co": 0.076, "Ni1": 0.025, "Ni2": 0.011}}}, "ground_state": {"method": "r²SCAN", "program": "dft", "energy_above_hull_meV_per_atom": 35, "magnetic_order": "ferromagnetic", "kind_of_order_is_decided_in_this_method": false}, "notes_on_the_results": {"notes": ["Spin–orbit coupling is added to the collinear state by second variation. In r²SCAN the spin moments within atomic spheres are Zr −0.10, Co 1.49, Ni1 0.42, Ni2 0.16 μB. The magnetic atoms are taken to be those of Co.", "The easiest direction is [0.54 0 1]. Spins along b cost 0.068 meV per magnetic atom more, and along [1 0 −0.11], the hardest, 0.190. The barrier between the first two is K = 0.096 MJ/m³, to within about 0.017 from the k-points and how they are summed.", "In meV per magnetic atom, the energy along b less that along [0.54 0 1] is made of +0.074 from spin–orbit coupling in second variation with smearing, +0.012 from removing the smearing and −0.018 from the dipolar fields between the atoms (without a sample's shape). Half the change in each element's spin–orbit energy is Zr −0.011, Co +0.016, Ni +0.064. That splits what two elements cause together equally between them, and would add up to the first part if second order were exact.", "Orbital moments are means over a site's atoms, projected on orthogonalised (Löwdin) atomic orbitals, in second variation, and positive where parallel to the atom's spin.", "The dipolar part is summed over the spin density of the run without spin–orbit coupling. It leaves out each atom's field on itself, taking an atom to be all the points that lie nearest to it. With touching spheres as the atoms, it would be −0.017 meV per magnetic atom, in place of −0.018.", "In its projected form, r²SCAN sees the spin density only along the direction that is being tested, so a tilt of the spins away from that direction has no exchange field.", "The finest k-mesh has 3,072 points. The directions' energies are summed on it by tetrahedra, which have no smearing but converge more slowly with the k-mesh. The density, the spin and orbital moments and the elements' shares have a Gaussian smearing of 0.1 eV. The PAW data and the cutoff, of 561 eV, are the defaults of the DFT code.", "The remaining notes are on the crystal's structure and ground state.", "The magnetic order is undecided, since the lowest states are too close to rank with confidence."]}, "run_times": {"this_property": ["r²SCAN single point (9 atoms, 384 k-points, spin-polarised): 24 s on 8 vCPUs (Intel Xeon).", "NumPy and SciPy, dipolar sum over the spin density: 3 s on 8 vCPUs (Intel Xeon).", "r²SCAN single point with force-theorem magnetic anisotropy, continued from the converged state (9 atoms, 384 k-points, 3,072-point k-mesh for the non-self-consistent bands, spin-polarised): 4.0 min on 8 vCPUs (Intel Xeon).", "Together these used 36 vCPU-minutes."]}}